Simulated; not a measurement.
{"material": "amorphous Al₅₀Ti₅₀ oxide", "family": "amorphous high-κ oxides", "design": {"base": "Al", "second": "Ti", "second_percent": 50, "third": null, "third_percent": 0, "fourth": null, "fourth_percent": 0, "nitrogen": 0}, "nominal_atomic_percent": {"Al": 18.18, "O": 63.64, "Ti": 18.18}, "method": "One cell of this glass, which learned potentials quenched from the melt and DFT then relaxed. One cell's values scatter about the glass's. Springs kept the hot anions from pairing. So fast a quench leaves more disorder than a real glass has, and the composition may really crystallise or unmix. VASP then calculated the cells in r²SCAN+rVV10 at one k-point, without spin. A cell counts as relaxed if no force is over 0.15 eV/Å. A learned potential proposes how the ions follow a strain or a field, and directions in which it slides are pinned. That can leave one cell's modulus a fifth too high. The moduli are Voigt's averages, an upper bound. Neighbours are counted within 1.32 times the cation's usual distance to its three nearest anions, and their means are over the cations. The mean bond length averages each kind of bond's median. The formation energy is from the elements' crystals and molecules, whose runs had their own cutoff and k-meshes, with no correction. The electrons' responses are plain r²SCAN's. The spectrum is of independent electrons on a finer mesh, with the empty bands raised by HSE06's shift. Tauc's line is fitted where α is 30,000 to 200,000 per cm, and no gap is given where it ends well below the cells' lowest transitions. The index is at 633 nm, from ε∞ in a finite field, with that spectrum's dispersion.", "check_against_measurements": {"summary": "Against measurements on dense films and bulk glasses of oxides and oxynitrides, this method's mean error, and its root-mean-square error in a change, were: density 1% low and 5% (45 cases); Young's modulus 18% low and 21% (29 cases); index 1% high and 3% (34 cases); dielectric constant κ 3% low and 37% (76 cases); Tauc gap 13% low and 23% (31 cases, and 1 with no value). Over amorphous materials of all sorts, they were 1% high and 2% for 50 bond lengths, and 1% high and 13% for 53 coordination numbers. No formation energy or thermal conductivity was compared.", "properties": {"density": {"bar": "met", "least_change_taken_as_resolved": "12%"}, "Young's modulus": {"bar": "missed, with an error in a change of 21% (23% among films), against a bar of 11% and 64% for predicting no change", "least_change_taken_as_resolved": "26%"}, "refractive index": {"bar": "missed, with an error in a change of 4.1% among films, against a bar of 3.5% and 19% for predicting no change", "least_change_taken_as_resolved": "7%"}, "dielectric constant κ": {"bar": "missed, with an error in a change of 37% (45% among films), against a bar of 15% and 90% for predicting no change", "least_change_taken_as_resolved": "57%"}, "Tauc gap": {"bar": "missed, with an error in a change of 23%, against a bar of 9% and 39% for predicting no change", "least_change_taken_as_resolved": "26%"}, "mean bond length": {"bar": "missed, with an error in a change of 2.7% among films, against a bar of 2% and 22% for predicting no change", "least_change_taken_as_resolved": "4%"}, "mean coordination number": {"bar": "missed, with an error in a change of 13% (15% among films), against a bar of 10% and 69% for predicting no change", "least_change_taken_as_resolved": "17%"}}}, "atoms_in_the_cell": {"Al": 18, "O": 63, "Ti": 18}, "density_g_per_cm3": 3.58, "youngs_modulus_gpa": 116.738, "mean_coordination": 5.139, "mean_bond_length_angstrom": 1.881, "formation_energy_ev_per_atom": -3.236, "bulk_modulus_gpa": 90.716, "shear_modulus_gpa": 45.405, "failures": [], "structure_from_the_learned_potential": {"cubic_cell_side_angstrom": 10.284, "positions_angstrom": {"Al": [[7.037, 3.544, 5.475], [0.827, 3.411, 2.866], [5.385, 2.641, 8.144], [4.73, 6.434, 10.142], [5.256, 1.154, 0.85], [3.546, 5.092, 2.733], [1.747, 5.22, 0.515], [3.607, 0.464, 2.961], [7.391, 6.401, 5.739], [5.841, 8.707, 1.035], [9.222, 5.186, 3.925], [9.53, 0.483, 5.156], [0.378, 2.555, 0.228], [3.623, 3.243, 0.766], [0.474, 0.126, 2.691], [4.774, 5.077, 7.215], [8.881, 5.208, 0.873], [2.267, 6.681, 8.073]], "O": [[8.95, 2.088, 0.397], [3.528, 0.875, 4.707], [2.245, 9.767, 2.321], [8.322, 9.03, 8.261], [3.625, 7.41, 8.941], [0.727, 5.148, 3.717], [6.231, 6.083, 0.979], [3.563, 4.924, 4.528], [5.129, 2.636, 10.033], [3.364, 10.221, 9.644], [5.582, 6.239, 6.057], [6.786, 1.65, 1.508], [1.792, 3.043, 4.374], [9.273, 6.303, 5.367], [1.734, 5.271, 9.011], [5.716, 10.06, 10.181], [3.877, 1.748, 1.783], [7.313, 8.084, 5.167], [5.585, 6.833, 3.588], [3.64, 5.176, 0.563], [7.773, 6.491, 7.474], [4.888, 1.156, 7.363], [7.659, 3.997, 1.745], [3.073, 6.789, 3.078], [7.222, 2.297, 8.537], [8.771, 6.149, 2.444], [10.221, 8.636, 2.873], [6.924, 2.402, 4.18], [1.674, 7.055, 5.273], [0.095, 2.741, 8.674], [8.01, 4.612, 9.681], [2.29, 1.759, 7.243], [7.202, 8.544, 2.205], [8.909, 6.918, 10.273], [3.258, 6.011, 6.732], [5.05, 4.217, 2.499], [6.185, 10.211, 5.052], [4.226, 7.872, 1.014], [0.964, 0.323, 4.425], [0.658, 7.46, 7.83], [5.787, 9.06, 7.303], [0.737, 1.795, 1.906], [8.483, 3.648, 6.481], [5.085, 9.823, 2.498], [5.779, 3.679, 6.659], [7.386, 5.036, 4.489], [5.549, 5.494, 8.777], [3.216, 9.357, 7.219], [8.1, 0.82, 6.396], [2.322, 4.041, 2.011], [0.009, 1.724, 6.162], [3.798, 3.711, 8.027], [9.383, 3.412, 3.464], [2.162, 2.823, 10.028], [8.999, 0.67, 3.432], [1.2, 4.268, 6.653], [6.055, 7.799, 9.655], [1.456, 6.966, 0.857], [9.53, 9.122, 5.849], [9.494, 9.337, 0.559], [0.638, 9.956, 8.737], [4.327, 8.589, 4.852], [0.164, 4.335, 0.881]], "Ti": [[4.679, 9.024, 8.812], [1.834, 5.049, 5.19], [7.515, 9.394, 6.603], [8.977, 2.324, 7.473], [4.624, 10.276, 6.058], [6.039, 8.73, 3.879], [6.447, 5.296, 2.55], [1.967, 3.53, 8.183], [7.42, 2.842, 0.048], [9.749, 8.606, 9.202], [2.571, 7.969, 1.829], [0.148, 7.559, 6.011], [8.022, 2.178, 2.853], [7.255, 6.282, 9.111], [4.143, 6.788, 4.997], [8.976, 8.037, 1.786], [1.781, 1.634, 5.414], [2.276, 0.215, 8.295]]}}, "structure_relaxed_by_dft": {"cubic_cell_side_angstrom": 10.3, "positions_angstrom": {"Al": [[7.053, 3.541, 5.488], [0.835, 3.426, 2.878], [5.399, 2.645, 8.159], [4.729, 6.457, 10.16], [5.269, 1.16, 0.851], [3.552, 5.139, 2.715], [1.751, 5.245, 0.511], [3.628, 0.476, 2.969], [7.4, 6.392, 5.76], [5.847, 8.73, 1.046], [9.233, 5.198, 3.93], [9.557, 0.488, 5.176], [0.391, 2.576, 0.236], [3.64, 3.265, 0.788], [0.501, 0.159, 2.721], [4.78, 5.08, 7.23], [8.894, 5.218, 0.877], [2.27, 6.689, 8.087]], "O": [[8.98, 2.103, 0.413], [3.539, 0.879, 4.716], [2.258, 9.806, 2.335], [8.33, 8.992, 8.224], [3.634, 7.423, 8.949], [0.724, 5.16, 3.73], [6.242, 6.082, 0.968], [3.566, 4.956, 4.513], [5.136, 2.642, 10.046], [3.382, 10.246, 9.659], [5.588, 6.232, 6.064], [6.802, 1.658, 1.512], [1.795, 3.047, 4.385], [9.273, 6.312, 5.371], [1.747, 5.278, 9.024], [5.729, 10.078, 10.196], [3.893, 1.759, 1.788], [7.297, 8.071, 5.186], [5.575, 6.822, 3.581], [3.644, 5.202, 0.573], [7.774, 6.447, 7.492], [4.91, 1.162, 7.36], [7.668, 4.004, 1.755], [3.057, 6.827, 3.069], [7.242, 2.303, 8.551], [8.782, 6.162, 2.446], [10.249, 8.691, 2.815], [6.947, 2.397, 4.197], [1.649, 7.049, 5.281], [0.121, 2.725, 8.696], [8.012, 4.609, 9.711], [2.302, 1.764, 7.272], [7.201, 8.538, 2.218], [8.925, 6.905, 10.29], [3.263, 6.017, 6.745], [5.045, 4.231, 2.482], [6.197, 10.215, 5.052], [4.236, 7.89, 1.018], [0.979, 0.333, 4.455], [0.663, 7.454, 7.839], [5.781, 9.069, 7.313], [0.749, 1.816, 1.917], [8.511, 3.638, 6.479], [5.093, 9.837, 2.504], [5.806, 3.69, 6.682], [7.393, 5.035, 4.5], [5.543, 5.509, 8.794], [3.203, 9.393, 7.231], [8.122, 0.821, 6.421], [2.325, 4.068, 2.023], [0.025, 1.716, 6.196], [3.812, 3.711, 8.034], [9.402, 3.426, 3.465], [2.178, 2.848, 10.056], [9.037, 0.693, 3.45], [1.206, 4.272, 6.669], [6.071, 7.816, 9.675], [1.461, 6.997, 0.835], [9.529, 9.13, 5.815], [9.397, 9.337, 0.504], [0.63, 9.936, 8.77], [4.347, 8.591, 4.875], [0.169, 4.352, 0.878]], "Ti": [[4.692, 9.044, 8.83], [1.835, 5.048, 5.197], [7.514, 9.405, 6.589], [9.007, 2.319, 7.482], [4.623, 10.29, 6.067], [6.051, 8.727, 3.886], [6.455, 5.295, 2.544], [1.973, 3.529, 8.205], [7.442, 2.836, 0.046], [9.74, 8.582, 9.196], [2.568, 8.007, 1.819], [0.132, 7.564, 6.024], [8.04, 2.186, 2.861], [7.252, 6.27, 9.135], [4.154, 6.789, 5.01], [8.982, 8.057, 1.773], [1.803, 1.643, 5.442], [2.266, 0.213, 8.325]]}}, "run_times": ["melt and quench on the learned potential PET-MAD-S 1.6, 6 runs (99 atoms): 3,532 to 7,170 s each on 4 vCPUs (AMD EPYC, Intel Xeon).", "r²SCAN+rVV10 relaxation in VASP, 6 runs (99 atoms): 620 to 3,032 s each on 16 vCPUs (AMD EPYC, Intel Xeon).", "r²SCAN response to a field in VASP, 4 runs (99 atoms): 772 to 1,514 s each on 16 vCPUs (AMD EPYC, Intel Xeon).", "r²SCAN+rVV10 force constants in VASP, 4 runs (99 atoms): 579 to 993 s each on 16 vCPUs (AMD EPYC, Intel Xeon).", "r²SCAN+rVV10 elastic constants in VASP, 6 runs (99 atoms): 749 to 2,638 s each on 16 vCPUs (AMD EPYC, Intel Xeon).", "HSE06 levels in VASP, 4 runs (99 atoms): 141 to 248 s each on 16 vCPUs (AMD EPYC, Intel Xeon).", "r²SCAN optical spectrum in VASP, 4 runs (99 atoms): 389 to 445 s each on 16 vCPUs (AMD EPYC, Intel Xeon)."]}